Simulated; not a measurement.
{"formula": "Al", "space_group": "Fm-3m", "property": "the elastic constants, and the bulk, shear and Young's moduli", "method": {"name": "small strains, starting from the crystal as relaxed in r²SCAN", "program": "VASP 6.6.1", "run_in": "r²SCAN", "as_run": ["VASP strained the relaxed crystal, in r²SCAN."], "in_general": "The cell is strained slightly along each independent direction, its atoms are relaxed, and the elastic constants are read from the stresses, in the ground state's own method and magnetic order. The moduli are Hill's means for a dense polycrystal at 0 K. They say how a perfect crystal gives at first, and nothing of when it yields or breaks. Our DFT code, VASP or ABINIT gives the forces and stresses, and our own scripts fit the constants to them. Outside our DFT code they also relax the atoms, and they correct VASP's stress for its cutoff."}, "notes": ["VASP strained the relaxed crystal, in r²SCAN."], "values": {"bulk_modulus_in_GPa": 94, "shear_modulus_in_GPa": 44, "Young's_modulus_in_GPa": 115}, "structure": {"cell": {"a": 3.987}, "sites": [["Al", "4a", 0, 0, 0]], "relaxed_in": "r²SCAN", "starting_structure": "a measured one from the Crystallography Open Database"}, "notes_on_the_results": {"notes": ["Elastic constants in GPa (atoms relaxed under strains of about 2%): C₁₁ = 146, C₁₂ = 68.5, C₄₄ = 48.2.", "A polycrystal, by Hill's mean: bulk modulus 94.3 GPa, shear modulus 44.1 GPa, Young's modulus 115 GPa, Poisson's ratio 0.30."]}, "run_times": {"this_calculation": ["The learned potential PET-OMat, finite-difference Hessian to precondition DFT's relaxation, 2 runs (1 atom): 1 s each on 4 vCPUs (AMD EPYC).", "VASP, r²SCAN relaxation in a fixed cell for the elastic constants, 2 runs (1 atom, 29×29×29 k-mesh, 1 step): 57 to 72 s each on 16 vCPUs (AMD EPYC).", "Together these used 35 vCPU-minutes."]}}